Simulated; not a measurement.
{"formula": "MoCl3", "space_group": "C2/m", "property": "magnetic ground state among collinear orders", "method": {"name": "r²SCAN+U+rVV10 (U = 2.7 eV on Mo)", "program": "dft", "known_error": "On oxides and halides with a U in our tests, it told rightly whether a magnet has a net moment or is an antiferromagnet in 158 of 184, missed measured ordered moments by 0.3 μB on average, and gave an order to 10 of 11 that really have none. Its competing phases and elements may have used one too. Put on one zero, their energies agreed within 0.13 meV per atom in nine of ten, but about one magnetic run in fifty ended in another state."}, "notes": ["The moments are spins alone, and a site's is that within a sphere whose radius is about 0.4 of its atom's shortest bond. That holds only a third to three quarters of a 4d or 5d ion's spin."], "caution": "Some of these results are doubtful; see the notes after them.", "structure": {"cell": {"a": 6.196, "b": 10.726, "c": 6.207, "beta": 109.05}, "sites": [["Mo", "4g", 0, 0.1664, 0], ["Cl", "4i", 0.2338, 0, 0.2421], ["Cl", "8j", 0.2503, 0.328, 0.2399]], "relaxed_in": "r²SCAN+U+rVV10 (U = 2.7 eV on Mo)", "starting_structure": "a calculated one from the Materials Project"}, "values": {"magnetic_order": "antiferromagnetic", "kind_of_order_is_decided_in_this_method": true, "net_moment_μB_per_formula_unit": 0.0, "site_moments_μB": {"Mo": [2.13, -2.13]}, "list_of_orders": [{"order": "the ground state's order (spins opposed in all of the Mo–Mo pairs at 3.58 Å, none at 6.20 Å and all at 6.23 Å)", "energy_meV_per_magnetic_atom": -27}, {"order": "spins opposed in 2/3 of the Mo–Mo pairs at 3.58 Å, 3/4 at 6.20 Å and none at 6.23 Å", "energy_meV_per_magnetic_atom": -16.3}, {"order": "spins opposed in 2/3 of the Mo–Mo pairs at 3.58 Å, half at 6.20 Å and all at 6.23 Å", "energy_meV_per_magnetic_atom": -15.6}, {"order": "spins opposed in 1/3 of the Mo–Mo pairs at 3.58 Å, 3/4 at 6.20 Å and all at 6.23 Å", "energy_meV_per_magnetic_atom": -10.5}, {"order": "parallel spins", "energy_meV_per_magnetic_atom": 0}]}, "ground_state": {"method": "r²SCAN+U+rVV10", "program": "dft", "energy_above_hull_meV_per_atom": 0}, "notes_on_the_results": {"notes": ["By their coarse meshes of k-points, the list's energies can be several meV off.", "Spins are opposed in all of the Mo–Mo pairs at 3.58 Å. The spins form alternating (010) layers, 1.8 to 3.6 Å apart.", "This is the lowest state found from 22 collinear starts. The list's distances and energies, per Mo, are from rougher runs with fewer k-points, on one structure close to the final one. With the two compared states relaxed and with the full k-points, this state lies 13.9 meV per Mo below parallel spins. The list leaves out further states, from −0.3 up.", "A U works against bonds between atoms of Mo or W, and favours moments in their place. In our tests the U stretched the Mo–Mo pairs of four halides 0.6 to 0.7 Å beyond their measured lengths, which r²SCAN alone missed by 0.2 to 0.3. It stretched two other crystals' by 0.2, and left several as they were. In this crystal, atoms of Mo or W have moments, and their polyhedra share edges or faces. Not all such neighbours really bond. But if these do, their moments, their couplings and the gap may be false, and a form with shorter bonds may be more stable.", "The gap in r²SCAN+U+rVV10 may be too narrow, but a U on Mo or W can also open a gap in a crystal that is really a metal."]}}